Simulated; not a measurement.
{"formula": "Mg3(PO4)2·8H2O", "space_group": "C2/c", "property": "one free layer's structure and bands, and the energy to peel it off the crystal", "method": {"name": "r²SCAN+rVV10, with HSE06 for the gap that is marked so", "program": "dft", "known_error": "In our tests its exfoliation energies lay within the wide scatter of measurements for three crystals and 35% under the one measurement for a fourth, the gaps of 11 monolayers were on average a fifth narrower than tunnelling spectra give on a substrate (which itself narrows them), and the ionisation energies of three dichalcogenides were within 0.15 eV of the usual values on a substrate, so that with the narrow gaps their affinities came out 0.4 to 0.6 eV too large, while wide-gap BN's ionisation energy was 1.5 eV too small. Those tests were all without HSE06."}, "notes": ["The layers touch through hydrogen atoms and may be held by hydrogen bonds, which hold none of the crystals in our tests.", "Here k is in the reciprocal vectors of the layer's cell.", "The layer's values leave out spin–orbit coupling.", "The shortest contact between the crystal's layers is H–O.", "The layer was relaxed with about 14 Å of vacuum between its images, keeping its symmetry, and wasn't tested for distortions or unstable vibrations. Its cell is converged to about 0.3% by its stress, with any steps made between relaxations in fixed cells.", "The space group and the ground state are the bulk crystal's, as are the sizes of the errors in the later notes, though their warnings about the method hold for the layer too.", "The remaining notes are on the crystal's structure and ground state.", "The gap in r²SCAN+rVV10 is typically 20 to 30% too narrow, by our tests."], "caution": "Some of these results are doubtful; see the notes after them.", "values": {"exfoliation_energy_meV_per_Å2": 37.0, "exfoliation_energy_meV_per_atom": 45, "exfoliation_energy_without_relaxing_the_layer_meV_per_Å2": 58.5, "exfoliation_energy_from_a_better_stacking_meV_per_Å2": 37.8, "layer_band_gap_eV": 5.58, "layer_gap_is_direct": null, "layer_least_direct_gap_eV": 5.6, "layer_least_direct_gap_at": "Γ", "layer_band_gap_hse06_eV": 6.41, "layer_ionisation_energy_eV": 6.6, "layer_electron_affinity_eV": 1.02, "layer_magnetic_order": "none", "layer_thickness_between_outermost_nuclei_Å": 6.62, "layer_strain_when_freed_percent": {"least": 0.1, "greatest": 0.7}, "layer_spacing_in_the_crystal_Å": 6.81, "shortest_contact_between_layers_Å": 1.77}, "structure": {"free_layer": {"layer_group_in_its_standard_setting": "p112/m", "cell": {"a": 4.654, "b": 9.916, "gamma": 102.57}, "columns": ["element", "x", "y", "height_Å"], "atoms": [["Mg", 0.0, 0.5, -1.472], ["Mg", 0.5, 0.0, 0.0], ["Mg", 0.0, 0.5, 1.472], ["H", 0.0739, 0.3114, -3.308], ["H", 0.9261, 0.6886, -3.308], ["H", 0.3585, 0.3708, -2.476], ["H", 0.6415, 0.6292, -2.476], ["H", 0.2654, 0.8056, -1.539], ["H", 0.7346, 0.1944, -1.539], ["H", 0.0125, 0.876, -1.112], ["H", 0.9875, 0.124, -1.112], ["H", 0.0125, 0.876, 1.112], ["H", 0.9875, 0.124, 1.112], ["H", 0.2654, 0.8056, 1.539], ["H", 0.7346, 0.1944, 1.539], ["H", 0.3585, 0.3708, 2.476], ["H", 0.6415, 0.6292, 2.476], ["H", 0.0739, 0.3114, 3.308], ["H", 0.9261, 0.6886, 3.308], ["P", 0.4237, 0.3161, 0.0], ["P", 0.5764, 0.6839, 0.0], ["O", 0.186, 0.3951, -2.92], ["O", 0.8141, 0.6048, -2.92], ["O", 0.2124, 0.896, -1.487], ["O", 0.7876, 0.104, -1.487], ["O", 0.3894, 0.6488, -1.288], ["O", 0.6106, 0.3512, -1.288], ["O", 0.1722, 0.3941, 0.0], ["O", 0.2897, 0.1594, 0.0], ["O", 0.7103, 0.8406, 0.0], ["O", 0.8278, 0.6059, 0.0], ["O", 0.3894, 0.6488, 1.288], ["O", 0.6106, 0.3512, 1.288], ["O", 0.2124, 0.896, 1.487], ["O", 0.7876, 0.104, 1.487], ["O", 0.186, 0.3951, 2.92], ["O", 0.8141, 0.6048, 2.92]], "relaxed_in": "r²SCAN+rVV10"}, "bulk_crystal": {"cell": {"a": 4.634, "b": 27.242, "c": 9.873, "beta": 102.24}, "sites": [["Mg", "4e", 0, 0.0765, 0.25], ["Mg", "4e", 0, 0.1851, 0.25], ["Mg", "4e", 0, 0.3712, 0.25], ["H", "8f", 0.0089, 0.0894, 0.623], ["H", "8f", 0.0127, 0.1693, 0.6248], ["H", "8f", 0.1332, 0.4621, 0.8768], ["H", "8f", 0.1434, 0.2734, 0.8784], ["H", "8f", 0.1911, 0.0105, 0.649], ["H", "8f", 0.2318, 0.308, 0.4374], ["H", "8f", 0.2423, 0.2676, 0.2116], ["H", "8f", 0.2384, 0.4247, 0.4529], ["P", "8f", 0.0725, 0.3682, 0.9356], ["O", "8f", 0.1141, 0.3212, 0.5944], ["O", "8f", 0.1172, 0.4153, 0.5951], ["O", "8f", 0.1806, 0.2398, 0.1498], ["O", "8f", 0.1837, 0.0253, 0.1452], ["O", "8f", 0.1801, 0.1313, 0.1461], ["O", "8f", 0.2104, 0.0754, 0.6409], ["O", "8f", 0.2107, 0.1847, 0.6515], ["O", "8f", 0.2185, 0.3691, 0.0932]], "relaxed_in": "r²SCAN+rVV10", "starting_structure": "a calculated one from the Materials Project"}}, "ground_state": {"method": "r²SCAN+rVV10", "program": "dft", "energy_above_hull_meV_per_atom": 0, "magnetic_order": "none"}, "notes_on_the_results": {"notes": ["The layer changes its shape when it's freed, with atoms moving by up to 1.6 Å.", "By an estimate from runs of rigid layers, whose atoms were then relaxed, the crystal would gain 0.8 meV/Å² by sliding its layers to another stacking.", "The layer's gap comes out indirect, with its valence top at k = (0, 0.5) and its conduction bottom at Γ, but by under 0.1 eV, too little for the method to settle.", "In HSE06, by the DFT code, at the same positions and without spin–orbit coupling, the layer's gap is 6.41 eV, direct or nearly so. The crystal's gap in HSE06 is 6.98 eV.", "The lowest empty level lies so near the vacuum's that it may be a diffuse state, which spreads out from the layer's faces. Its depth, and so the gap and the affinity, can depend much on the functional."]}, "run_times": {"this_property": ["r²SCAN+rVV10 single point, 17 runs: from 9 s (37 atoms, 15 k-points, cell with vacuum) to 21 s (74 atoms, 30 k-points) on 16 vCPUs (AMD EPYC), summing to 4.3 min.", "r²SCAN+rVV10 relaxation in a fixed cell, 9 runs: from 15 s (37 atoms, 15 k-points, cell with vacuum, 6 steps) to 36 s (74 atoms, 30 k-points, 8 steps) on 16 vCPUs (AMD EPYC), summing to 4.1 min.", "r²SCAN+rVV10 single point with band energies, 2 runs (37 atoms, 15 k-points, cell with vacuum): 13 s (bands at 22 k-points) and 27 s (bands at 59 k-points) on 16 vCPUs (AMD EPYC).", "HSE06 single point with band energies (37 atoms, 8 k-points, bands at 1 k-point, cell with vacuum): 29 s on 32 vCPUs (AMD EPYC).", "HSE06 single point with band energies (74 atoms, 10 k-points, bands at 1 k-point): 27 s on 16 vCPUs (AMD EPYC).", "Together these used 2.8 vCPU-hours."]}}